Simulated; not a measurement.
{"formula": "Pd7Ga3", "space_group": "C2/m", "property": "surface energy and work function", "of": {"face": "(1 1 -2)", "termination": "Pd2Ga, with Pd at 0.16 Å beneath it as cut"}, "method": {"name": "r²SCAN on a slab", "program": "dft", "known_error": "In our r²SCAN tests, work functions were 0.2 eV too low on average and up to 0.7 (37 faces of 16 crystals), and five elements' mean surface energies within 21% of measurement; compounds' are untested."}, "notes": ["The surface stress is rough: in our test on one face of a metal, it went from 0.8 to 1.9 N/m with the mesh and the thickness.", "The cut breaks 24.8 Pd–Ga (2.54 to 3.12 Å) and 24.8 Pd–Pd (2.79 to 3.03 Å) bonds per nm², for the two new faces together.", "The slab is bare and stoichiometric. A learned potential (PET-OMat) chose its cut and starting positions, from which r²SCAN relaxed it. A reconstruction may have been missed, and no other thickness was tried."], "values": {"surface_energy_J_per_m2": 1.36, "work_function_eV": 4.73, "tensile_surface_stress_averaged_over_directions_N_per_m": 1.9, "outer_atoms_move_out_from_slab_middle_A": {"Pd": -0.09, "Ga": -0.05}}, "structure": {"cell": {"a": 13.609, "b": 4.073, "c": 5.474, "beta": 105.06}, "sites": [["Pd", "2a", 0, 0, 0], ["Pd", "4i", 0.206, 0, 0.6382], ["Pd", "4i", 0.3735, 0, 0.1121], ["Pd", "4i", 0.4185, 0, 0.643], ["Ga", "2c", 0, 0, 0.5], ["Ga", "4i", 0.1911, 0, 0.1641]], "relaxed_in": "r²SCAN", "starting_structure": "a calculated one from the Materials Project", "slab": {"atoms": 50, "thickness_A": 11.3, "surface_cell": {"a": 7.1, "b": 9.71, "gamma": 110.5}}}, "ground_state": {"method": "r²SCAN", "program": "dft", "energy_above_hull_meV_per_atom": 1, "magnetic_order": "none"}, "run_times": {"this_property": ["The learned potential PET-OMat, first guess at the structure, which DFT may not use (10 atoms): 13 s on 4 vCPUs (AMD EPYC).", "The learned potential PET-OMat, screening and relaxations of candidate slabs, 3 runs (at most 112 atoms): from 40 s (1 face) to 2.9 min (16 faces) on 16 vCPUs, summing to 4.7 min.", "r²SCAN relaxation in a fixed cell, 3 runs (cell with vacuum, 4 steps): from 68 s (50 atoms, 21 k-points) to 95 s (50 atoms, 24 k-points) on 16 vCPUs (AMD EPYC), summing to 3.9 min.", "r²SCAN single point, 6 runs: from 41 s (10 atoms, 1,392 k-points) to 1.9 min (50 atoms, 48 k-points, cell with vacuum) on 16 vCPUs (AMD EPYC), summing to 8.2 min.", "Together these used 4.5 vCPU-hours.", "These runs were for 3 cuts of its faces together."]}}